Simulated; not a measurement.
{"series": "Loss of an alkene from X in TiX4, in the gas", "what_changes": "the ligand X", "about": "These values are gathered from the members' own records, and the series may have further members that aren't given here. A pair of members is compared in the methods that have both. The methods disagree on it if two put it in opposite orders, each by more than any stated margin, and it's otherwise too close to tell if one is within that margin. Signs are counted likewise. A percentage is null where the mean size is within the margin. Agreement between methods doesn't show that they're right.", "quantities": [{"quantity": "the reaction's enthalpy at 298 K, in kJ/mol", "methods_and_checks": ["Single points, in Gaussian bases, on PBE0-D3(BJ) structures, with shared vibrational and spin–orbit terms. CCSD(T) is in a triple-zeta basis, with MP2's correction to quadruple zeta. A member may never have been made. The check that follows covers only the members that are marked as within it. On 16 measured enthalpies of reductive elimination (of H2, CH4, SiH4 or a halogen, mostly from groups 13 and 14), ωB97M-V is off by a mean of 11 kJ/mol (3.7%), and passes the marks that were set beforehand."], "members": [{"member": "Ti(NHtBu)4 (X = NHtBu, tert-butylamido)", "ωB97M-V": 67.5, "PBE0-D3(BJ)": 73.4, "r²SCAN-D4": 64.9, "ωB97M(2)": 71.2}, {"member": "Ti(NEtMe)4 (X = NEtMe, ethylmethylamido)", "ωB97M-V": 80.5, "PBE0-D3(BJ)": 95.8, "r²SCAN-D4": 85.1, "ωB97M(2)": 84.1}, {"member": "Ti(NEt2)4 (X = NEt2, diethylamido)", "ωB97M-V": 70.2, "PBE0-D3(BJ)": 83.0, "r²SCAN-D4": 72.8, "ωB97M(2)": 72.6}, {"member": "Ti(NiPr2)4 (X = NiPr2, diisopropylamido)", "ωB97M-V": 12.3, "PBE0-D3(BJ)": 16.2, "r²SCAN-D4": 7.5, "ωB97M(2)": 14.3}, {"member": "Ti(OEt)4 (X = OEt, ethoxo)", "ωB97M-V": 60.1, "PBE0-D3(BJ)": 75.9, "r²SCAN-D4": 69.0, "ωB97M(2)": 64.5, "CCSD(T)": 59.0}, {"member": "Ti(OiPr)4 (X = OiPr, isopropoxo)", "ωB97M-V": 71.6, "PBE0-D3(BJ)": 81.7, "r²SCAN-D4": 77.0, "ωB97M(2)": 76.2}, {"member": "Ti(OtBu)4 (X = OtBu, tert-butoxo)", "ωB97M-V": 76.8, "PBE0-D3(BJ)": 82.1, "r²SCAN-D4": 78.9, "ωB97M(2)": 81.8}], "agreement": {"margin": 4.0, "all methods": {"on_each_member's_sign": {"agree": 7, "disagree": 0}, "on_each_pair's_order": {"agree": 14, "disagree": 1, "too_close_to_tell": 6}}, "PBE0-D3(BJ) against ωB97M-V": {"on_each_member's_sign": {"agree": 7, "disagree": 0}, "on_each_pair's_order": {"agree": 15, "disagree": 0, "too_close_to_tell": 6}, "mean_difference": 9.87, "mean_absolute_difference_as_percent_of_the_mean_size": 15.7, "mean_absolute_difference_in_changes_between_members_as_percent_of_their_mean_size": 25.9}, "r²SCAN-D4 against ωB97M-V": {"on_each_member's_sign": {"agree": 7, "disagree": 0}, "on_each_pair's_order": {"agree": 15, "disagree": 1, "too_close_to_tell": 5}, "mean_difference": 2.31, "mean_absolute_difference_as_percent_of_the_mean_size": 7.1, "mean_absolute_difference_in_changes_between_members_as_percent_of_their_mean_size": 24.6}, "ωB97M(2) against ωB97M-V": {"on_each_member's_sign": {"agree": 7, "disagree": 0}, "on_each_pair's_order": {"agree": 18, "disagree": 0, "too_close_to_tell": 3}, "mean_difference": 3.67, "mean_absolute_difference_as_percent_of_the_mean_size": 5.9, "mean_absolute_difference_in_changes_between_members_as_percent_of_their_mean_size": 5.9}}}, {"quantity": "the saddle point's enthalpy over the separate reactants at 298 K, in kJ/mol", "methods_and_checks": ["Single points, in Gaussian bases, on PBE0-D3(BJ) structures, with shared vibrational and spin–orbit terms. CCSD(T) is in a triple-zeta basis, with MP2's correction to quadruple zeta. A member may never have been made. The check that follows covers only the members that are marked as within it. A check on 9 measured activation energies (of β-hydride elimination from alkyls of B, Al and Ga, and of the decay of SiH4, Si2H6 and GeH4) missed its marks, as only 5 gave a saddle in PBE0. With ωB97M-V added for such saddles, 9 of the same cases give one, and ωB97M-V is off by a mean of 10 kJ/mol (6.3%), and most on Si2H6, whose saddle lies under its products. Its changes between like molecules are 83% off, and too few are clear for a verdict."], "members": [{"member": "Ti(NHtBu)4 (X = NHtBu, tert-butylamido)", "ωB97M-V": 273.5, "PBE0-D3(BJ)": 257.3, "r²SCAN-D4": 249.8, "ωB97M(2)": 269.2}, {"member": "Ti(NEtMe)4 (X = NEtMe, ethylmethylamido)", "ωB97M-V": 269.9, "PBE0-D3(BJ)": 263.2, "r²SCAN-D4": 255.2, "ωB97M(2)": 268.5}, {"member": "Ti(NEt2)4 (X = NEt2, diethylamido)", "ωB97M-V": 261.6, "PBE0-D3(BJ)": 254.5, "r²SCAN-D4": 249.1, "ωB97M(2)": 260.5}, {"member": "Ti(NiPr2)4 (X = NiPr2, diisopropylamido)", "ωB97M-V": 285.9, "PBE0-D3(BJ)": 273.2, "r²SCAN-D4": 270.6, "ωB97M(2)": 285.0}, {"member": "Ti(OEt)4 (X = OEt, ethoxo)", "ωB97M-V": 262.2, "PBE0-D3(BJ)": 260.6, "r²SCAN-D4": 244.3, "ωB97M(2)": 259.5, "CCSD(T)": 263.2}, {"member": "Ti(OiPr)4 (X = OiPr, isopropoxo)", "ωB97M-V": 246.1, "PBE0-D3(BJ)": 245.6, "r²SCAN-D4": 228.0, "ωB97M(2)": 242.8}, {"member": "Ti(OtBu)4 (X = OtBu, tert-butoxo)", "ωB97M-V": 221.8, "PBE0-D3(BJ)": 221.3, "r²SCAN-D4": 203.7, "ωB97M(2)": 220.2}], "agreement": {"margin": 4.0, "all methods": {"on_each_member's_sign": {"agree": 7, "disagree": 0}, "on_each_pair's_order": {"agree": 16, "disagree": 1, "too_close_to_tell": 4}}, "PBE0-D3(BJ) against ωB97M-V": {"on_each_member's_sign": {"agree": 7, "disagree": 0}, "on_each_pair's_order": {"agree": 16, "disagree": 0, "too_close_to_tell": 5}, "mean_difference": -6.47, "mean_absolute_difference_as_percent_of_the_mean_size": 2.5, "mean_absolute_difference_in_changes_between_members_as_percent_of_their_mean_size": 30.1}, "r²SCAN-D4 against ωB97M-V": {"on_each_member's_sign": {"agree": 7, "disagree": 0}, "on_each_pair's_order": {"agree": 18, "disagree": 0, "too_close_to_tell": 3}, "mean_difference": -17.2, "mean_absolute_difference_as_percent_of_the_mean_size": 6.6, "mean_absolute_difference_in_changes_between_members_as_percent_of_their_mean_size": 16.9}, "ωB97M(2) against ωB97M-V": {"on_each_member's_sign": {"agree": 7, "disagree": 0}, "on_each_pair's_order": {"agree": 19, "disagree": 0, "too_close_to_tell": 2}, "mean_difference": -2.19, "mean_absolute_difference_as_percent_of_the_mean_size": 0.8, "mean_absolute_difference_in_changes_between_members_as_percent_of_their_mean_size": 6.2}}}]}